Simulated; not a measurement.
{"formula": "Ba3Rh2Zn4", "space_group": "C2/m", "property": "orbital make-up of the electronic states", "method": {"name": "r²SCAN, with Löwdin's projections of the states", "program": "our DFT code", "known_error": "In our tests on 61 crystals, our DFT code and VASP agreed within 0.05 eV on a centre and 1 point on a share nine times in ten, but another choice of orbitals often changes a share by 10 to 60% of itself, and typically moves a centre by 0.1 eV, or by 0.3 for an early metal's d and 0.7 for a metal's p."}, "notes": ["Our DFT code projects the states on free atoms' orbitals, made orthogonal by Löwdin's method, and our own script averages over energy, so counts and shares are approximate.", "A shell's centre is the mean energy of the middle 80% of its filled states, over all its element's atoms, and its marks are the means around their 10% and 90% points. Its count includes its share of the bonds, so a formally empty shell has one too.", "In our tests against measurement (in arXiv:1505.05245 and arXiv:2007.11150), r²SCAN put the d states of Zn and Cd 1.6 to 3.2 eV too high.", "Energies are from the Fermi level, and states are counted down to −12 eV, or −17 for Ba 5p and Zn 3d. A shell may have gaps between its marks, so its centre is a mean and needn't be a level. Weight in a distant band can pull a mark far out, and the centre too.", "Densities of states are of both spins, and are converged to about 5%, except beside narrow peaks and in dips. Those at the Fermi level are averaged over about 0.1 eV, so beside a steep edge they take in its tail.", "The empty d shell of Ba is projected on for the shares, and not for the counts.", "The d shell of Ba is wide enough to take in part of the neighbours' states, so its weight at the Fermi level can be too high.", "These states are calculated without spin–orbit coupling, which would split Ba 5p."], "caution": "Some of these results are doubtful; see the notes after them.", "values": {"filled_shells": {"Ba 5p": {"electrons_per_atom": 6.0, "centre_eV": -13.8, "lower_mark_eV": -14.0, "upper_mark_eV": -13.6}, "Rh 4d": {"electrons_per_atom": 9.0, "centre_eV": -1.78, "lower_mark_eV": -2.8, "upper_mark_eV": -1.2}, "Zn 3d": {"electrons_per_atom": 10.0, "centre_eV": -7.42, "lower_mark_eV": -7.7, "upper_mark_eV": -7.2}}, "states_at_the_fermi_level_per_eV_per_atom": 0.47, "mean_states_per_eV_per_atom_in_ranges_from_the_fermi_level": {"−1.5 to 0 eV": 0.59, "−0.3 to 0 eV": 0.35, "0 to 0.3 eV": 0.65, "0 to 1.5 eV": 0.82}, "shares_at_the_fermi_level_percent": {"Ba 5d": 38, "Rh 4d": 17, "Zn 3d": 1, "the rest": 44}, "states_at_the_fermi_level_per_eV_per_atom_of_its_element": {"Ba 5d": 0.54, "Rh 4d": 0.36, "Zn 3d": 0.007}}, "structure": {"cell": {"a": 12.172, "b": 4.385, "c": 9.018, "beta": 99.08}, "sites": [["Ba", "2a", 0, 0, 0], ["Ba", "4i", 0.3286, 0, 0.345], ["Rh", "4i", 0.3873, 0, 0.7224], ["Zn", "4i", 0.0544, 0, 0.3761], ["Zn", "4i", 0.2808, 0, 0.9343]], "relaxed_in": "r²SCAN", "starting_structure": "a calculated one from the Alexandria database"}, "ground_state": {"method": "r²SCAN", "program": "our DFT code", "energy_above_hull_meV_per_atom": 77, "magnetic_order": "none"}, "notes_on_the_results": {"notes": ["Within 1.5 eV of the Fermi level the density of states, per eV and atom and averaged over about 0.1 eV, is highest (2.58) at the lower end of that range. Within 1.5 eV of the Fermi level it is lowest (0.33) at −1.15 eV.", "The rest of the states lies in shells that aren't named, such as most elements' outer s, or in no orbital, as between the atoms. At the Fermi level it is so large that the named shells are a poor description. Most metals' empty p shells aren't projected on, so their neighbours' counts and shares take in part of that weight."]}, "run_times": {"this_property": ["Our DFT code, r²SCAN single point with density of states, 2 runs (9 atoms, 324 k-points, 2,048-point k-mesh for the density of states): 58 s each on 16 vCPUs (AMD EPYC).", "Of these, the runs added for the analysis of the shells (methods run: r²SCAN) used 15 vCPU-minutes.", "Of these, the runs added for the analysis of the Fermi level (methods run: r²SCAN) used 15 vCPU-minutes.", "A calculation may also rest on runs that weren't added for it."]}}